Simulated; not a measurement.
{"material": "amorphous Hf₆₀Zr₂₈Ti₁₂ oxide", "nominal_atomic_percent": {"Hf": 20.0, "O": 66.67, "Ti": 4.0, "Zr": 9.33}, "how_its_cells_were_made": "The learned potential PET-MAD-S 1.6 cooled 6 melts of about 100 atoms (starting temperature 4100 to 4400 K) at 91 to 98 K/ps, with its pressure corrected to DFT's, to 45% of their starting temperature, and then to 300 K in a few ps. VASP, in r²SCAN+rVV10 without spin, then relaxed each glass's atoms and volume at 0 K. Springs kept the hot anions from pairing. So fast a quench leaves more disorder than a real glass has, and the composition may really crystallise or unmix.", "cell": "Number 3 of 6. One cell's values scatter about the glass's.", "atoms_in_the_cell": {"Hf": 20, "O": 66, "Ti": 4, "Zr": 9}, "structure": {"method": "A learned potential's quench, last relaxed in r²SCAN+rVV10 by our DFT code.", "cubic_cell_side_angstrom": 10.556, "positions_angstrom": {"Hf": [[4.95, 6.8, 2.32], [3.99, 1.94, 7.51], [0.14, 1.77, 1.3], [1.71, 5.15, 7.46], [4.23, 9.17, 5.37], [4.37, 4.43, 4.76], [9.59, 4.78, 9.88], [1.53, 6.28, 4.38], [1.04, 1.8, 6.99], [8.58, 1.16, 7.99], [1.9, 7.03, 10.52], [7.33, 3.67, 2.7], [6.49, 4.38, 7.41], [2.19, 1.64, 4.06], [5.17, 0.26, 2.58], [1.12, 9.18, 7.12], [6.54, 1.47, 5.43], [2.21, 9.19, 2.52], [6.29, 5.17, 10.44], [4.39, 7.58, 8.26]], "O": [[7.41, 0.01, 6.82], [5.09, 7.76, 4.13], [9.15, 0.28, 0.99], [8.62, 1.34, 5.11], [10.22, 7.15, 4.1], [8.16, 5.11, 1.09], [3.36, 5.6, 3.33], [8.05, 1.98, 9.71], [8.28, 9.83, 9.27], [4.66, 5.07, 1.1], [0.81, 0.19, 3.02], [6.18, 0.53, 0.69], [3.63, 2.52, 0.71], [2.37, 0.53, 8.02], [9.84, 2.77, 7.32], [5.11, 3.13, 6.23], [8.59, 9.54, 3.53], [0.82, 8.47, 1.27], [10.42, 6.34, 0.26], [8.86, 2.47, 2.11], [3.12, 8.68, 6.98], [2.39, 8.19, 4.25], [7.74, 4.63, 9.05], [3.19, 7.55, 1.6], [7.25, 3.42, 4.74], [1.08, 7.16, 6.53], [1.46, 2.7, 2.42], [10.48, 3.14, 10.5], [6.03, 10.15, 4.42], [6.02, 8.59, 9.08], [7.33, 2.52, 7.11], [5.54, 5.88, 8.6], [0.29, 4.94, 5.63], [4.5, 0.83, 9.26], [0.97, 8.64, 9.14], [3.49, 10.34, 1.36], [6.0, 9.02, 2.14], [1.34, 0.03, 5.63], [5.19, 3.3, 8.89], [2.89, 5.29, 5.78], [10.4, 0.3, 7.86], [0.36, 2.2, 4.94], [6.31, 1.8, 3.16], [0.89, 5.48, 2.63], [10.46, 5.39, 8.22], [7.45, 6.98, 3.05], [3.46, 8.52, 9.81], [4.81, 0.53, 6.34], [7.7, 7.59, 5.47], [2.73, 6.39, 8.63], [2.75, 2.19, 5.87], [5.52, 8.25, 6.68], [0.99, 0.37, 0.09], [6.48, 3.14, 0.84], [8.75, 4.91, 3.67], [3.72, 2.94, 3.55], [5.9, 5.09, 3.38], [2.18, 3.25, 7.97], [9.87, 9.0, 6.08], [8.75, 7.41, 8.01], [3.5, 10.55, 3.83], [6.15, 7.03, 0.6], [2.14, 5.1, 0.19], [8.69, 8.16, 0.85], [5.78, 5.55, 5.86], [8.23, 5.16, 6.3]], "Ti": [[7.79, 1.51, 0.8], [7.22, 5.83, 4.7], [7.14, 8.61, 3.89], [5.08, 2.21, 10.38]], "Zr": [[9.56, 6.45, 2.25], [6.93, 8.91, 0.28], [7.35, 8.7, 7.51], [9.65, 6.78, 6.36], [9.28, 3.45, 5.43], [2.77, 4.25, 1.79], [2.82, 10.38, 9.91], [10.05, 9.33, 10.37], [9.98, 10.48, 4.65]]}}, "density": {"method": "The volume that VASP's r²SCAN+rVV10 gave after the learned potential's quench.", "known_error": "It was 4% from the measured density (root mean square) in 45 oxide glasses and dense films.", "g_per_cm3": 7.96}, "thermal_conductivity": {"method": "Calculated by the harmonic theory of Allen and Feldman, in r²SCAN+rVV10 without spin, by our plane-wave PAW DFT code. That relaxed the cell's atoms again at its volume, to 0.003 eV/Å, and found its force constants by perturbation theory, at 500 eV and Γ. They were interpolated to 4×4×4 wavevectors, with the long-ranged forces of the Born charges. A mode's diffusivity sums its couplings to the others by the heat flux, and we gave that sum's delta function a Gaussian's standard deviation of 1.2 meV, which is four spacings of the lower half of the modes. The modes have Bose–Einstein statistics, and the structure is frozen at every temperature. Anharmonicity, the long free paths of sound waves, any electrons' heat and a film's interfaces are left out.", "known_error": "It usually reads low, and it failed its check on films. For about 55 bulk oxide glasses at room temperature, it gave a median 0.8 of the measured value, and 0.65 to 1.1 for eight in ten. About a quarter of those were measured as diffusivities, which we multiplied by our own heat capacities. For 19 oxide and nitride films the median was 0.8 too, but that range was 0.5 to 1.6, and it predicted the changes between one laboratory's films no better than assuming none. In–Zn and In–Ga–Zn oxides read 0.45 to 0.75, and no oxide of Hf or Zr could be checked. Other temperatures are nearly unchecked, and the cold values can be much lower still, as Si₃N₄'s was at 100 K.", "at_300_k_w_per_m_k": 0.937, "along_x_y_and_z_at_300_k_w_per_m_k": [0.982, 0.918, 0.911], "by_temperature_w_per_m_k": {"100 K": 0.445, "150 K": 0.626, "200 K": 0.764, "250 K": 0.865, "300 K": 0.937, "400 K": 1.03, "500 K": 1.08, "600 K": 1.11}}, "dielectric_response": {"method": "Perturbation theory in r²SCAN+rVV10 by our DFT code, on a shifted 2×2×2 mesh, with the ions' part from the harmonic modes at Γ. One soft mode can dominate that part in a cell.", "known_error": "These weren't themselves checked against measurements. In 356 oxide cells both constants were a median 2% above those of a method in VASP, whose static constant erred by about 25% against measured oxides. That one was 1.6 to 1.8 times too high for five of nine films with much La or Zr, and only 0.4 to 0.6 of the four highest measured constants, those of Nb₂O₅, SrTa₂O₆, LaLuO₃ and a bismuth borate.", "electronic_dielectric_constant": 4.69, "static_dielectric_constant": 21.7, "mean_born_charges_e": {"Hf": 5.07, "O": -2.51, "Ti": 4.45, "Zr": 5.16}}, "run_times": ["r²SCAN+rVV10 relaxation, perturbation theory with a field and Allen–Feldman sums in our DFT code (99 atoms): 705 s on 16 vCPUs (AMD EPYC)."]}